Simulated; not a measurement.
{"series": "Zn on As's site in different crystals", "what_changes": "the host, in order of its band gap", "about": "These values are gathered from the members' own records, and the series may have further members that aren't given here. A pair of members is compared in the methods that have both. The methods disagree on it if two put it in opposite orders, each by more than any stated margin, and it's otherwise too close to tell if one is within that margin. Signs are counted likewise. A percentage is null where the mean size is within the margin. Agreement between methods doesn't show that they're right.", "quantities": [{"quantity": "the donor level, at which it stops being positive, in eV below the conduction-band bottom", "methods_and_checks": ["Each member is one guest atom in a supercell at one k-point, corrected for the cell's size, and usually by a larger cell in r²SCAN, which in narrow gaps has four. With VASP its structures were searched for in PBEsol and relaxed in r²SCAN, with rVV10 where that is named. The hybrids HSE06 and DD-RSH-CAM, in our DFT code, start mainly from those and from each other's, and r²SCAN's levels are set against HSE06's band edges, so the three aren't independent. Spin–orbit coupling is left out. Where an element has several sites, members may be on different ones. A value that isn't settled is left out, and the members' own records have further doubts. On 104 measured levels r²SCAN was 14% of the gap off on average, which passed our mark. It missed on 3d metals on a site and in Ge. On 105 measured levels HSE06 was 13% of the gap off on average, which passed our mark. It missed on 3d metals on a site, on interstitials and in Ge. On 98 measured levels DD-RSH-CAM was 16% of the gap off on average, which passed our mark. It missed on 3d metals on a site, on interstitials, in Ge, on single acceptors, on interstitial hydrogen and on 3d metals. The tests of the method as it's run here weren't blind: the calculation, and our rules for which values count, were refined after results on those cases had been seen, though nothing was fitted to them. In earlier blind tests against measurement, all three passed our mark on hydrogen and missed it on single donors, and r²SCAN passed it on 3d metals and missed it on single acceptors. A level in the gap is never negative, so the tally of signs says nothing here."], "members": [{"member": "As2Te3 (C2/m)", "note": "It is (+1/−1) in r²SCAN+rVV10 and HSE06. None was found in DD-RSH-CAM.", "r²SCAN+rVV10": 0.75, "HSE06": 0.67}, {"member": "As2Se3 (C2/m)", "note": "None was found in each method."}, {"member": "As2Se3 (P2_1/c)", "note": "It is (+1/−1) in each method.", "r²SCAN+rVV10": 1.55, "HSE06": 1.45, "DD-RSH-CAM": 1.5}], "agreement": {"margin": 0.05, "all methods": {"on_each_member's_sign": {"agree": 2, "disagree": 0}, "on_each_pair's_order": {"agree": 1, "disagree": 0}}, "HSE06 against r²SCAN+rVV10": {"on_each_member's_sign": {"agree": 2, "disagree": 0}, "on_each_pair's_order": {"agree": 1, "disagree": 0}, "mean_difference": -0.09, "mean_absolute_difference_as_percent_of_the_mean_size": 7.8, "mean_absolute_difference_in_changes_between_members_as_percent_of_their_mean_size": 2.5}}}, {"quantity": "the acceptor level, at which it turns negative, in eV above the valence-band top", "methods_and_checks": ["Each member is one guest atom in a supercell at one k-point, corrected for the cell's size, and usually by a larger cell in r²SCAN, which in narrow gaps has four. With VASP its structures were searched for in PBEsol and relaxed in r²SCAN, with rVV10 where that is named. The hybrids HSE06 and DD-RSH-CAM, in our DFT code, start mainly from those and from each other's, and r²SCAN's levels are set against HSE06's band edges, so the three aren't independent. Spin–orbit coupling is left out. Where an element has several sites, members may be on different ones. A value that isn't settled is left out, and the members' own records have further doubts. On 104 measured levels r²SCAN was 14% of the gap off on average, which passed our mark. It missed on 3d metals on a site and in Ge. On 105 measured levels HSE06 was 13% of the gap off on average, which passed our mark. It missed on 3d metals on a site, on interstitials and in Ge. On 98 measured levels DD-RSH-CAM was 16% of the gap off on average, which passed our mark. It missed on 3d metals on a site, on interstitials, in Ge, on single acceptors, on interstitial hydrogen and on 3d metals. The tests of the method as it's run here weren't blind: the calculation, and our rules for which values count, were refined after results on those cases had been seen, though nothing was fitted to them. In earlier blind tests against measurement, all three passed our mark on hydrogen and missed it on single donors, and r²SCAN passed it on 3d metals and missed it on single acceptors. A level in the gap is never negative, so the tally of signs says nothing here."], "members": [{"member": "As2Te3 (C2/m)", "note": "It is (+1/−1) in r²SCAN+rVV10 and HSE06. A hydrogen-like model gives it in DD-RSH-CAM.", "r²SCAN+rVV10": 0.01, "HSE06": 0.06, "DD-RSH-CAM": 0.0}, {"member": "As2Se3 (C2/m)", "note": "A hydrogen-like model gives it in each method.", "r²SCAN+rVV10": 0.0, "HSE06": 0.0, "DD-RSH-CAM": 0.0}, {"member": "As2Se3 (P2_1/c)", "note": "It is (+1/−1) in each method.", "r²SCAN+rVV10": 0.45, "HSE06": 0.58, "DD-RSH-CAM": 0.65}], "agreement": {"margin": 0.05, "all methods": {"on_each_member's_sign": {"agree": 1, "disagree": 0, "too_close_to_tell": 2}, "on_each_pair's_order": {"agree": 2, "disagree": 0, "too_close_to_tell": 1}}, "HSE06 against r²SCAN+rVV10": {"on_each_member's_sign": {"agree": 1, "disagree": 0, "too_close_to_tell": 2}, "on_each_pair's_order": {"agree": 2, "disagree": 0, "too_close_to_tell": 1}, "mean_difference": 0.06, "mean_absolute_difference_as_percent_of_the_mean_size": 39.1, "mean_absolute_difference_in_changes_between_members_as_percent_of_their_mean_size": 28.9}, "DD-RSH-CAM against r²SCAN+rVV10": {"on_each_member's_sign": {"agree": 1, "disagree": 0, "too_close_to_tell": 2}, "on_each_pair's_order": {"agree": 2, "disagree": 0, "too_close_to_tell": 1}, "mean_difference": 0.0633, "mean_absolute_difference_as_percent_of_the_mean_size": 45.7, "mean_absolute_difference_in_changes_between_members_as_percent_of_their_mean_size": 46.7}}}, {"quantity": "formation energy from the elements at 0 K, with the Fermi level in mid-gap, in eV", "methods_and_checks": ["The guest comes from its element at 0 K, and any atom that it replaces returns to its own, so no compound limits their chemical potentials. The Fermi level is in the middle of HSE06's gap, and each method has its own lowest charge there. The elements have r²SCAN's structures and magnetic orders in each method, but for weak moments and moves worth under 0.05 eV, and any change that r²SCAN found in a larger supercell is added in each. Unless it's noted otherwise, the r²SCAN and rev-vdW-DF2 values are VASP's, shifted by our DFT code's difference from it on single points in r²SCAN. The HSE06 value comes from the same code and supercells as its levels, with no dispersion forces. The rev-vdW-DF2 value comes from single points in VASP on r²SCAN's structures and spins, at each charge within 0.5 eV of the lowest in r²SCAN. HSE06's and rev-vdW-DF2's formation energies haven't been checked against measurements."], "members": [{"member": "As2Te3 (C2/m)", "r²SCAN+rVV10": -0.38, "HSE06": -0.58, "rev-vdW-DF2": -0.24}, {"member": "As2Se3 (C2/m)", "r²SCAN+rVV10": -0.96, "HSE06": -1.15, "rev-vdW-DF2": -0.61}, {"member": "As2Se3 (P2_1/c)", "r²SCAN+rVV10": -0.37, "rev-vdW-DF2": -0.15}], "agreement": {"margin": 0.1, "all methods": {"on_each_member's_sign": {"agree": 3, "disagree": 0}, "on_each_pair's_order": {"agree": 2, "disagree": 0, "too_close_to_tell": 1}}, "rev-vdW-DF2 against r²SCAN+rVV10": {"on_each_member's_sign": {"agree": 3, "disagree": 0}, "on_each_pair's_order": {"agree": 2, "disagree": 0, "too_close_to_tell": 1}, "mean_difference": 0.237, "mean_absolute_difference_as_percent_of_the_mean_size": 41.5, "mean_absolute_difference_in_changes_between_members_as_percent_of_their_mean_size": 35.6}, "HSE06 against r²SCAN+rVV10": {"on_each_member's_sign": {"agree": 2, "disagree": 0}, "on_each_pair's_order": {"agree": 1, "disagree": 0}, "mean_difference": -0.195, "mean_absolute_difference_as_percent_of_the_mean_size": 29.1, "mean_absolute_difference_in_changes_between_members_as_percent_of_their_mean_size": 1.7}}}]}